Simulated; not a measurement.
{"film": "amorphous In–Ga–Zn oxide (In:Ga:Zn = 5:1:3)", "defect": "an added H₂ molecule", "series": "H₂ molecules in amorphous In–Ga–Zn oxide (In:Ga:Zn = 5:1:3), from site to site", "method": "Plane-wave PAW DFT in our DFT code, at the one k-point (¼, ¼, ¼) and at the film's own fixed lattice. r²SCAN found the structures, with the middle of a smooth cutoff at 330 eV in the searches and then at 540 eV. HSE06, DD-PBE0 and HISS are single points at those structures, at 510 eV. DD-PBE0 has 1/ε∞ = 0.255 of exact exchange, by the film's calculated ε∞, and HISS is a double range-separated hybrid. An even number of electrons was relaxed without spin, and then tested for a lower magnetic state in r²SCAN, but in the hybrids only at saddles with a narrow gap. \"HSE06, relaxed\" is no single point, but has each structure converged again in HSE06. At each charge DFT relaxed starting structures about the site, and for a full shell that stayed there a learned potential proposed more. The lowest form at the site was taken, which needn't be the lowest in the cell. Where hops were searched, it then settled, step by step, into any lower minimum that it reaches with its electrons kept, either over less than 0.2 eV or, if that minimum is no hop away, by a way no higher than its lowest hop. Values are for the settled form unless they say otherwise. Only intact H₂ was searched, and a split pair may lie lower. Its turning is treated as a harmonic vibration, which is crude in a wide void. A formation energy has the Fermi level at the conduction edge, counts O from ½O₂ and H from ½H₂ at rest, and has Kumagai and Oba's correction for a charge's images. A level (q/q′) is the Fermi level at which those charges tie. Levels are counted from the same method's conduction edge in the perfect cell, with its atoms at rest, so a negative one is in the gap and a positive one in the band. That edge is at Γ, from a 2×2×2 mesh. Electrons that spread over more than a quarter of the atoms are the band's, and give no value. Atoms' shares and charges, lengths and harmonic wavenumbers are r²SCAN's. A free energy adds the ideal gas and three modes for each atom that comes or goes, and no other change in the film's vibrations or edges. To see whether the glass itself had relaxed, each full shell's form was undone, with any missing O put back in the best of up to 25 holes. A form one hop away wasn't, and may include such a gain. It's the end of one of the lowest few hops, and others may end lower. In, Ga and Zn count as bonded to O within 2.65, 2.35 and 2.5 Å, and to H within 2.45, 2.2 and 2.25. A bond to O is broken or made if it passes that by 0.15 Å on both sides. Coordinates are in Å from the O, the vacant site, the H or the middle of two H.", "film's_making": "The film is modelled by 6 cubic, periodic and stoichiometric cells of 168 atoms, with no surface and no hydrogen of their own. A learned potential cooled each from a melt, at 10 K/ps from 1,900 to 700 K, at no pressure. 2 more of this film's cells were dropped for beginning to crystallise. r²SCAN relaxed the cells to zero pressure, though a cube keeps a shear stress of about 1 GPa, and aged them: it put a vacancy (neutral, and +2) or a proton at each O, or a hydride beside each metal atom, relaxed, undid that and relaxed again, and kept any form that was over 0.04 eV lower with no O–O or metal–metal bond. A wider search can still find lower ones. A sputtered or ALD film isn't made so, and its structure may differ.", "known_errors": "At 34 sites r²SCAN's search was repeated with twice the effort and another seed. Of their 60 forms, 49 kept their energy within 0.05 eV. Seven came out lower, by up to 0.4 eV (about 30% of r²SCAN's gap), and four higher, by up to 0.75. Forms in five compositions were relaxed again in cells eight times as large, in r²SCAN at the lower cutoff and with no new search. Some bare vacancies then gave their electrons to the band, and fell by 0.4 to 1.5 eV (30% of r²SCAN's gap or more), so the small cell can hold forms that a film wouldn't. They were all three neutral ones whose filled level lay within 0.3 eV of the conduction edge, three of 13 from there to 0.7, and seven of nine at +1 within 0.6, but none of 13 deeper forms. With electrons kept at the defect, 39 levels moved by 0.05 eV (root mean square; 4% of that gap), and 81 formation energies by 0.06, but 20 others, in which more than five atoms move over 0.5 Å, by 0.18 (15%). At the same structures, 16 r²SCAN levels differed in VASP by 0.04 eV, and 40 formation energies by 0.07 (root mean squares; 3 and 5% of the gap). From each method's conduction edge, 29 levels lay on average 0.57 eV higher in r²SCAN than in the RPA with G₀W₀'s edge, and 0.40 higher in HSE06 (19 and 14% of G₀W₀'s gap). DD-PBE0's and HISS's differed from the RPA's by 2 and 5% of it (root mean squares), though their gaps are 17% wider.", "lab_check": "We found no measured energy of H₂ in such a film, so that is unchecked. In crystalline ZnO, r²SCAN's harmonic H–H stretch was 1.4% under the one that measured lines imply.", "cell": {"atoms": "In40 Ga8 Zn24 O96", "side_Å": 13.02, "film's_density_g/cm³": 6.31}, "site": "cell 4, site 127, an O that was chosen beside its cell's widest void", "cell's_gap_eV": {"r²SCAN": 1.19, "HSE06": 2.26, "DD-PBE0": 3.0, "HISS": 3.17, "HSE06, relaxed": 2.32}, "charges": [{"charge": "0", "starting_structures": "33, of which 2 went to another place or bonding", "hydrogen_is": "H₂", "hydrogen": [{"nearest_O_Å": 2.549, "other_H_Å": 0.749, "Bader_charge_e": -0.06}, {"nearest_O_Å": 2.21, "other_H_Å": 0.749, "Bader_charge_e": 0.03}], "from_the_chosen_site_Å": 2.87, "film's_change": {"furthest_move": "O by 0.11 Å"}, "atoms_within_3.5_Å_xyz": "H 0.20 -0.17 -0.26; H -0.20 0.17 0.26; O -1.60 1.74 0.96; Zn 0.07 -2.58 0.20; O 1.69 -2.17 -0.82; O 2.46 0.52 -1.43; O -0.23 -0.44 -2.87; O 2.00 -0.55 2.05; Ga -0.92 1.23 -2.54; O -1.58 -2.45 -0.65; In 2.89 -0.76 0.19; O -2.46 0.58 -1.74; O 0.20 2.51 -1.78; In -0.62 3.32 0.03; O -2.90 -0.75 1.63; In -1.89 0.68 2.77; In -3.33 0.75 0.19; In -2.03 -1.48 -2.38", "H's_wavenumbers_cm⁻¹": [4266, 565, 422, 359, 334, 288], "formation_energy_eV": {"r²SCAN": 0.09, "HSE06": 0.19, "DD-PBE0": 0.18, "HISS": 0.11, "HSE06, relaxed": 0.19}, "a_lower_form_one_hop_away": {"hop": "from H₂ to one H on metal and a hydroxyl", "barrier_in_r²SCAN_eV": 0.55, "formation_energy_eV": {"r²SCAN": -0.14, "HSE06": -0.08, "DD-PBE0": -0.08, "HISS": -0.07, "HSE06, relaxed": -0.07}}, "to_add_for_a_free_energy_eV": {"for its H, against 0.05 bar of H₂": {"100 °C": 0.58, "250 °C": 0.79, "400 °C": 0.99}}}], "note_on_the_runs": "A run of rough relaxations has up to four, with the time of all and the steps of the longest.", "run_times": ["rough r²SCAN relaxations of a search, in our DFT code, 10 runs (168 to 170 atoms): 56 to 683 s each on 8 vCPUs (AMD EPYC).", "relaxations with a learned potential, and not DFT (170 atoms): 7 s on one shared H100.", "r²SCAN relaxation and single point, in our DFT code (170 atoms): 285 s on 8 vCPUs (Intel Xeon).", "single points in HSE06, DD-PBE0, HISS, with the search for lower states, in our DFT code (170 atoms): 65 s on one H100.", "HSE06 relaxation and single point, in our DFT code (170 atoms): 25 s on one H100.", "r²SCAN force constants by finite differences, in our DFT code (170 atoms): 932 s on 8 vCPUs (Intel Xeon).", "the molecule H₂ in each method, in our DFT code (2 atoms): 44 s on one H200.", "rough r²SCAN relaxations of a search, in our DFT code (168 atoms): 12 s on one H200.", "r²SCAN relaxation and single point, in our DFT code (168 atoms): 15 s on one H200.", "single points in HSE06, DD-PBE0, HISS, with the search for lower states, in our DFT code (168 atoms): 44 s on one H200.", "HSE06 relaxation and single point, in our DFT code (168 atoms): 25 s on one H200.", "single points in r²SCAN, HSE06, DD-PBE0, HISS, with the search for lower states, in our DFT code (168 atoms): 146 s on one H200.", "single points in HSE06, with the search for lower states, in our DFT code (168 atoms): 41 s on one H200."]}